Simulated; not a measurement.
{"formula": "Na2H2Se", "space_group": "C2/c", "property": "orbital make-up of the electronic states", "method": {"name": "r²SCAN, with Löwdin's projections of the states", "program": "our DFT code", "known_error": "In our tests on 61 crystals, our DFT code and VASP agreed within 0.05 eV on a centre and 1 point on a share nine times in ten, but another choice of orbitals often changes a share by 10 to 60% of itself, and typically moves a centre by 0.1 eV, or by 0.3 for an early metal's d and 0.7 for a metal's p."}, "notes": ["Our DFT code projects the states on free atoms' orbitals, made orthogonal by Löwdin's method, and our own script averages over energy, so counts and shares are approximate.", "A shell's centre is the mean energy of the middle 80% of its filled states, over all its element's atoms, and its marks are the means around their 10% and 90% points. Its count includes its share of the bonds, so a formally empty shell has one too.", "Energies are from the valence-band top, and states are counted down to −12 eV, or −17 for Se 4p. A shell may have gaps between its marks, so its centre is a mean and needn't be a level. Weight in a distant band can pull a mark far out, and the centre too.", "The shares of the highest filled and the lowest empty state are means over any states that are degenerate with them. Those within 0.3 eV can differ, since a flatter band nearby can outweigh that state.", "These states are calculated without spin–orbit coupling, which would split Se 4p.", "The remaining notes are on the crystal's structure and ground state.", "The gap in r²SCAN is typically 20 to 30% too narrow, by our tests."], "caution": "Some of these results are doubtful; see the notes after them.", "values": {"filled_shells": {"H 1s": {"electrons_per_atom": 1.0, "centre_eV": -6.53, "lower_mark_eV": -6.6, "upper_mark_eV": -5.1}, "Se 4p": {"electrons_per_atom": 5.4, "centre_eV": -0.53, "lower_mark_eV": -1.1, "upper_mark_eV": -0.2}}, "shares_within_0.3_eV_of_the_valence_band_top_percent": {"Se 4p": 97, "H 1s": 1, "the rest": 2}, "shares_within_0.3_eV_of_the_conduction_band_bottom_percent": {"H 1s": 12, "Se 4p": 2, "the rest": 86}, "shares_of_the_highest_filled_state_percent": {"Se 4p": 98, "the rest": 2}, "shares_of_the_lowest_empty_state_percent": {"H 1s": 11, "the rest": 88}}, "structure": {"cell": {"a": 8.546, "b": 4.845, "c": 8.452, "beta": 110.63}, "sites": [["Na", "8f", 0.1263, 0.2372, 0.1264], ["H", "8f", 0.219, 0.304, 0.4765], ["Se", "4e", 0, 0.7324, 0.25]], "relaxed_in": "r²SCAN", "starting_structure": "a calculated one from the Alexandria database"}, "ground_state": {"method": "r²SCAN", "program": "our DFT code", "energy_above_hull_meV_per_atom": 33, "magnetic_order": "none"}, "notes_on_the_results": {"notes": ["The rest of the states lies in shells that aren't named, such as most elements' outer s, or in no orbital, as between the atoms. At the conduction-band bottom it is so large that the named shells are a poor description. Most metals' empty p shells aren't projected on, so their neighbours' counts and shares take in part of that weight."]}, "run_times": {"this_property": ["Our DFT code, r²SCAN single point with density of states (10 atoms, 7×7×7 k-mesh, 14×14×14 k-mesh for the density of states): 37 s on 16 vCPUs (Intel Xeon)."]}}